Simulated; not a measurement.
{"formula": "NbPd5P", "space_group": "P4/mmm", "property": "plasma frequency and Fermi velocity", "method": {"name": "r²SCAN", "program": "The DFT code and BoltzTraP2 26.3.1", "known_error": "In our tests on 28 metals, its plasma frequencies missed the measured ones by 13% in the median and were mostly too high, most of all in the magnets Fe and FeSn, at 1.7 and 2.6 times the measured."}, "notes": ["BoltzTraP2 interpolated the bands from 450 irreducible k-points. The sums over the Fermi surface are at 300 K, without spin–orbit coupling. The plasma frequency is Drude's, unscreened. All electrons are taken to have one mean free path λ, which isn't calculated. Correlations that make electrons heavier are left out.", "These are the figures of the magnetic order that is given, and can change much with that order."], "caution": "The crystal's structure or ground state is in some doubt; see the notes after the results.", "structure": {"cell": {"a": 3.951, "c": 6.854}, "sites": [["Nb", "1a", 0, 0, 0], ["Pd", "1c", 0.5, 0.5, 0], ["Pd", "4i", 0, 0.5, 0.2892], ["P", "1d", 0.5, 0.5, 0.5]], "relaxed_in": "r²SCAN", "starting_structure": "a calculated one from the Alexandria database"}, "values": {"plasma_frequency_eV": 2.77, "rms_fermi_velocity_1e5_m_per_s": 2.53, "resistivity_times_mean_free_path_1e-16_ohm_m2": 17.8, "lowest_plasma_frequency_eV": 2.14, "highest_plasma_frequency_eV": 3.04, "resistivity_times_mean_free_path_along_best_axis_1e-16_ohm_m2": 14.3, "resistivity_times_mean_free_path_along_worst_axis_1e-16_ohm_m2": 34.5, "spin_polarisation_of_current_percent": 3}, "ground_state": {"method": "r²SCAN", "program": "dft", "energy_above_hull_meV_per_atom": 75, "magnetic_order": "ferromagnetic", "kind_of_order_is_decided_in_this_method": false}, "notes_on_the_results": {"notes": ["The plasma frequency is 3.04 eV in the ab plane and 2.14 along c, with a root mean square of 2.77.", "The resistivity times λ is 14.3 × 10⁻¹⁶ Ω m² in the ab plane and 34.5 along c, with a harmonic mean of 17.8.", "The mean plasma frequency is 1.99 eV for the majority spin and 1.93 eV for the minority spin, which add in squares. In these sums the two spins have 0.42 and 0.28 states per eV and atom, with root-mean-square velocities of 2.34 and 2.81 × 10⁵ m/s. With one relaxation time, the current's spin polarisation is 3%, in favour of the majority spin.", "The remaining notes are on the crystal's structure and ground state.", "The magnetic order is undecided, since the lowest states are too close to rank with confidence. DFT often gives a metal weak moments that the real one lacks, so this one's may not be real."]}, "run_times": {"this_property": ["r²SCAN single point with band energies, 5 runs (7 atoms, 810 k-points, spin-polarised): from 11 s (bands at 450 k-points) to 17 s (bands at 320 k-points) on 16 vCPUs (AMD EPYC), summing to 67 s.", "BoltzTraP2, band interpolation and Boltzmann transport, 3 runs (7 atoms, 11 bands): from 6 s (84 irreducible k-points) to 8 s (450 irreducible k-points) on 4 vCPUs (AMD EPYC), summing to 22 s.", "Together these used 19 vCPU-minutes."]}}